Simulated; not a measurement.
{"formula": "BaMnSbF", "space_group": "P4/nmm", "property": "band gap", "method": {"name": "HSE06, without phonons or spin–orbit coupling, but for the values that name the coupling", "program": "dft", "known_error": "We have no test on such magnets, and in our tests on 44 magnetic insulators of 3d metals HSE06 missed the measured gap by 0.7 eV on average."}, "notes": ["That is with the moments along c, and is only an estimate, since a magnet's band edges may be other states in the two methods.", "The remaining notes are on the crystal's structure and ground state.", "r²SCAN+rVV10 can choose the wrong magnetic order, or give one to a crystal that really has none."], "structure": {"origin_choice": 2, "cell": {"a": 4.46, "c": 9.724}, "sites": [["Ba", "2c", 0.25, 0.25, 0.3535], ["Mn", "2a", 0.75, 0.25, 0], ["Sb", "2c", 0.25, 0.25, 0.8338], ["F", "2b", 0.75, 0.25, 0.5]], "relaxed_in": "r²SCAN+rVV10", "starting_structure": "a calculated one from the Materials Project"}, "values": {"band_gap_eV": 1.55, "gap_type": "direct", "valence_top_at": "Γ", "conduction_bottom_at": "Γ", "least_direct_gap_eV": 1.55, "band_gap_with_spin_orbit_eV": 1.45}, "ground_state": {"method": "r²SCAN+rVV10", "program": "dft", "energy_above_hull_meV_per_atom": 0, "band_gap_eV": 1.08, "band_gap_with_spin_orbit_eV": 0.98, "magnetic_order": "antiferromagnetic"}, "notes_on_the_results": {"notes": ["The gap with spin–orbit coupling is HSE06's, less the 0.10 eV that the coupling takes from the gap in r²SCAN+rVV10 on this structure."]}, "run_times": {"this_property": ["HSE06 single point with band energies (8 atoms, 75 k-points, bands at 1 k-point, spin-polarised): 2.1 min on 16 vCPUs (AMD EPYC).", "PBEsol+U single point (8 atoms, 16 k-points, spin-polarised): 4 s on 4 vCPUs (AMD EPYC).", "HSE06 single point (8 atoms, 75 k-points, spin-polarised): 60 s on 16 vCPUs (AMD EPYC).", "Together these used 50 vCPU-minutes."]}}